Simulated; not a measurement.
{"formula": "BaMg2Ge", "space_group": "P4/nmm", "property": "Bader charges", "method": {"name": "r²SCAN, with Bader's analysis of the density", "program": "our DFT code", "known_error": "In our tests on over 100 crystals, our DFT code's and VASP's mean charges of an element differed by 0.01 e in the median, and by about 0.3 e at most, in perchlorates, where our DFT code's match a calculation with all the electrons."}, "notes": ["Sites are numbered by element in the order of the structure's list, and are given only where an element's atoms differ by 0.05 e or more.", "A Bader charge is not an oxidation state: in a salt it's usually smaller, and in an alloy it also counts how the atoms share the space.", "Our own script averages the atoms' charges, and gives any maximum of the density on a bond between two like atoms of a non-metal or metalloid to those atoms.", "Electrons between the atoms, as in an electride, count as an atom's unless the density has a maximum there."], "structure": {"origin_choice": 2, "cell": {"a": 4.611, "c": 10.766}, "sites": [["Ba", "2c", 0.25, 0.25, 0.2535], ["Mg", "2a", 0.75, 0.25, 0], ["Mg", "2c", 0.25, 0.25, 0.5774], ["Ge", "2c", 0.25, 0.25, 0.8505]], "relaxed_in": "r²SCAN", "starting_structure": "a calculated one from the Alexandria database"}, "values": {"mean_charges_e": {"Ba": 1.1, "Mg": 0.79, "Ge": -2.69}, "charges_of_unlike_sites_e": {"Mg1": 1.48, "Mg2": 0.1}, "mean_basin_volumes_Å3": {"Ba": 30.1, "Mg": 19.2, "Ge": 45.9}}, "ground_state": {"method": "r²SCAN", "program": "our DFT code", "energy_above_hull_meV_per_atom": 91, "magnetic_order": "none"}, "run_times": {"this_property": ["Our DFT code, r²SCAN single point with Bader charges (8 atoms, 384 k-points): 18 s on 4 vCPUs (Intel Xeon)."]}}